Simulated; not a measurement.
{"formula": "DyCuOSe", "space_group": "P4/nmm", "property": "Bader charges", "method": {"name": "r²SCAN, with Bader's analysis of the density", "program": "our DFT code", "known_error": "In our tests on ten compounds of lanthanides with 4f in the core, our DFT code's charge on the lanthanide was 0.03 to 0.08 e higher than VASP's, and no other element's differed by more."}, "notes": ["A Bader charge is not an oxidation state: in a salt it's usually smaller, and in an alloy it also counts how the atoms share the space.", "Our own script averages the atoms' charges, and gives any maximum of the density on a bond between two like atoms of a non-metal or metalloid to those atoms.", "The remaining notes are on the crystal's structure and ground state.", "Dy is calculated as trivalent, with its 4f electrons held in the core, so their moment and levels are left out. Its PAW file is pslibrary's, regenerated with an added f projector that was set by agreement with VASP.", "r²SCAN puts Cu's and Ag's filled d levels too high, so such a compound's gap is typically 0.6 to 1.1 eV too narrow, and can close."], "structure": {"origin_choice": 2, "cell": {"a": 3.861, "c": 8.726}, "sites": [["Dy", "2c", 0.25, 0.25, 0.3716], ["Cu", "2a", 0.75, 0.25, 0], ["O", "2b", 0.75, 0.25, 0.5], ["Se", "2c", 0.25, 0.25, 0.8177]], "relaxed_in": "r²SCAN", "starting_structure": "a calculated one from the Materials Project"}, "values": {"mean_charges_e": {"Dy": 2.1, "Cu": 0.35, "O": -1.39, "Se": -1.07}, "mean_basin_volumes_Å3": {"Dy": 14.4, "Cu": 13.1, "O": 12.0, "Se": 25.5}}, "ground_state": {"method": "r²SCAN", "program": "our DFT code", "energy_above_hull_meV_per_atom": 10, "magnetic_order_without_4f_moments": "none"}, "run_times": {"this_property": ["Our DFT code, r²SCAN single point with Bader charges (8 atoms, 294 k-points): 12 s on 4 vCPUs (AMD EPYC)."]}}